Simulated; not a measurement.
{"formula": "Cs4Mg3H10", "space_group": "Cmce", "property": "self-trapping of a carrier as a small polaron", "of": {"carrier": "electron"}, "method": {"name": "r²SCAN supercell at one k-point, searched from several distortions in PBEsol, with the carrier's self-interaction avoided by taking its energy from an orbital of the distorted, neutral cell and its forces from a run with a twentieth of it, and corrected for the cell's size", "program": "VASP 6.6.1, with our DFT code for the permittivities, and pydefect 0.10.1 for the correction", "known_error": "In 34 cases in oxides and halides, of which only three were free holes, it agreed with measurement on whether a carrier traps itself."}, "notes": ["A starting distortion around a single atom was calculated for Cs and Mg, and for no other element.", "Only a few of the crystal's bonds and sites were distorted, so a trap elsewhere isn't ruled out.", "The remaining notes are on the crystal's structure and ground state.", "The measured crystal that matches it was made under high pressure, and may be only metastable at normal pressure.", "The gap in r²SCAN is typically 20 to 30% too narrow, by our tests."], "caution": "Some of these results are doubtful; see the notes after them.", "values": {"trapping_energy_eV": 0.0}, "structure": {"cell": {"a": 6.236, "b": 14.729, "c": 13.708}, "sites": [["Cs", "8f", 0, 0.0464, 0.3609], ["Cs", "8f", 0, 0.2459, 0.1056], ["Mg", "4a", 0, 0, 0], ["Mg", "8f", 0, 0.1168, 0.8441], ["H", "8e", 0.25, 0.3918, 0.25], ["H", "8f", 0, 0.0235, 0.1416], ["H", "8f", 0, 0.2553, 0.3535], ["H", "16g", 0.2056, 0.0945, 0.9603]], "relaxed_in": "r²SCAN", "starting_structure": "a measured one, of the deuterated compound, from the Crystallography Open Database"}, "ground_state": {"method": "r²SCAN", "program": "our DFT code", "energy_above_hull_meV_per_atom": 0, "magnetic_order": "none"}, "notes_on_the_results": {"notes": ["The supercell has 102 atoms, and its images lie 11.9 Å apart. In that cell, at one mean-value k-point, away from Γ, VASP relaxed five starting distortions with PBEsol, in which none bound the electron, and then the likeliest of them with r²SCAN. In r²SCAN, at that k-point, the undistorted cell's lowest empty orbital is 85% on Cs and 15% on Mg, counting only what lies within spheres about the atoms, which would miss much of it if it is s-like.", "No self-trapped electron was found. Held on and around one Cs (one with 10 H neighbours), it costs 0.05 eV more than a free electron at the conduction-band bottom, and is on the verge of spreading out. So the trapping energy is given as 0, though that cost is within this method's error. A large polaron, wider than the cell, isn't ruled out."]}, "run_times": {"this_property": ["Our DFT code, r²SCAN single point (34 atoms, 16 k-points): 19 s on 4 vCPUs (Intel Xeon).", "Our DFT code, r²SCAN DFPT Γ-point phonons, permittivity and Born charges with their ground state (34 atoms, 16 k-points, further k-points of its own for the field's response): 74 s on 16 vCPUs (AMD EPYC).", "pydefect, finite-size charge corrections: 4 s on 4 vCPUs (AMD EPYC)."]}}